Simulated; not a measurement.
{"formula": "WMnB", "space_group": "C2/m", "property": "orbital make-up of the electronic states", "method": {"name": "r²SCAN, with Löwdin's projections of the states", "program": "our DFT code", "known_error": "In our tests on 61 crystals, our DFT code and VASP agreed within 0.05 eV on a centre and 1 point on a share nine times in ten, but another choice of orbitals often changes a share by 10 to 60% of itself, and typically moves a centre by 0.1 eV, or by 0.3 for an early metal's d and 0.7 for a metal's p."}, "notes": ["Our DFT code projects the states on free atoms' orbitals, made orthogonal by Löwdin's method, and our own script averages over energy, so counts and shares are approximate.", "A shell's centre is the mean energy of the middle 80% of its filled states, over all its element's atoms, and its marks are the means around their 10% and 90% points. Its count includes its share of the bonds, so a formally empty shell has one too.", "Energies are from the Fermi level, and states are counted down to −12 eV, or −17 for W 5d and B 2p. A shell may have gaps between its marks, so its centre is a mean and needn't be a level. Weight in a distant band can pull a mark far out, and the centre too.", "Densities of states are of both spins, and are converged to about 5%, except beside narrow peaks and in dips. Those at the Fermi level are averaged over about 0.1 eV, so beside a steep edge they take in its tail.", "The rest of the states lies in shells that aren't named, such as most elements' outer s, or in no orbital, as between the atoms. Most metals' empty p shells aren't projected on, so their neighbours' counts and shares take in part of that weight.", "These states are calculated without spin–orbit coupling, which would split W 5d.", "The remaining notes are on the crystal's structure and ground state.", "r²SCAN can give a metal moments that are too large, or that the real one lacks, and can choose the wrong order."], "caution": "The crystal's structure or ground state is in some doubt; see the notes after the results.", "structure": {"cell": {"a": 10.077, "b": 3.077, "c": 4.355, "beta": 98.69}, "sites": [["W", "4i", 0.1434, 0, 0.3446], ["Mn", "4i", 0.4204, 0, 0.2017], ["B", "4i", 0.2322, 0, 0.8816]], "relaxed_in": "r²SCAN", "starting_structure": "a calculated one from the Alexandria database"}, "values": {"filled_shells": {"W 5d": {"electrons_per_atom": 5.0, "centre_eV": -3.4, "lower_mark_eV": -6.8, "upper_mark_eV": -1.0}, "Mn 3d": {"electrons_per_atom": 5.7, "centre_eV": -2.79, "lower_mark_eV": -5.0, "upper_mark_eV": -0.9}, "B 2p": {"electrons_per_atom": 2.7, "centre_eV": -5.54, "lower_mark_eV": -9.7, "upper_mark_eV": -2.2}}, "states_at_the_fermi_level_per_eV_per_atom": 0.3, "mean_states_per_eV_per_atom_in_ranges_from_the_fermi_level": {"−1.5 to 0 eV": 0.54, "−0.3 to 0 eV": 0.24, "0 to 0.3 eV": 0.52, "0 to 1.5 eV": 0.58}, "shares_at_the_fermi_level_percent": {"Mn 3d": 55, "W 5d": 35, "B 2p": 6, "the rest": 5}, "states_at_the_fermi_level_per_eV_per_atom_of_its_element": {"W 5d": 0.31, "Mn 3d": 0.49, "B 2p": 0.05}}, "ground_state": {"method": "r²SCAN", "program": "our DFT code", "energy_above_hull_meV_per_atom": 124, "magnetic_order": "antiferromagnetic"}, "notes_on_the_results": {"notes": ["Within 1.5 eV of the Fermi level the density of states, per eV and atom and averaged over about 0.1 eV, is highest (0.79) at −1.05 eV. Within 1.5 eV of the Fermi level it is lowest (0.23) at −0.10 eV.", "The remaining notes are on the crystal's structure and ground state.", "Another structure of this formula, one built by analogy with a form of WFeB, in space group Pnma, lies 120 meV per atom below the crystal."]}, "run_times": {"this_property": ["Our DFT code, r²SCAN single point with density of states (12 atoms, 12×12×12 k-mesh, 22×22×22 k-mesh for the density of states, spin-polarised): 5.8 min on 16 vCPUs (Intel Xeon)."]}}